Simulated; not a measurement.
{"formula": "Hg2Ni2SF6", "space_group": "Fd-3m", "property": "phonon spectrum", "method": {"name": "harmonic phonons by finite displacements in r²SCAN+U", "program": "Our DFT code for the forces and phonopy 4.13 for the interpolation, with our own scripts for the force constants and sums", "known_error": "In our tests of r²SCAN, 11 of 136 crystals with a measured structure had an imaginary mode, and in 7 crystals whose lowest mode was at 20i to 73i cm⁻¹, VASP's lay within 9 cm⁻¹ of it."}, "notes": ["The force constants are from frozen waves at 4 distinct wavevectors, on a superlattice that is at least 15 Å across.", "Its magnetic state has less symmetry than its space group, as has any distortion that comes with it, which can split modes, and where it makes two kinds of one named point, the softer is listed.", "The LO–TO splitting is from Born charges and ε∞ found by perturbation theory in our DFT code with PBEsol+U, on the crystal as relaxed in PBEsol+U, with a U of 6.2 eV on Ni, so the longitudinal modes and the highest frequency are less sure than the rest.", "The zone's boundary is listed only where a wave doubles the cell.", "The dispersion's lines are in the reciprocal axes of the conventional cell, and run from Γ up to the wave that doubles the primitive cell. A point with * is interpolated, which is least sure for the lowest branches, and can make a real mode imaginary. At ζ = 0 the longitudinal modes have their shift for that direction. The moments make some equivalent directions unlike. Each line is only one of those, and its indices don't say which.", "A negative frequency is an imaginary one.", "The values leave out spin–orbit coupling.", "The remaining notes are on the crystal's structure and ground state.", "In our tests on five chlorides and bromides, the gap in r²SCAN with a U was up to 1.5 eV too narrow. We have tested no fluoride, whose gap may be several eV too narrow.", "r²SCAN+U can choose the wrong magnetic order, or give one to a crystal that really has none."], "caution": "Some of these results are doubtful; see the notes after them.", "values": {"has_imaginary_modes": true, "most_imaginary_frequency_cm-1": -23, "most_imaginary_at": "Γ", "highest_frequency_cm-1": 472, "optical_frequencies_at_gamma_cm-1": [-23, -23, -23, 57, 57, 57, 60, 60, 73, 73, 73, 137, 137, 138, 138, 138, 139, 160, 160, 180, 180, 180, 181, 181, 182, 188, 200, 201, 206, 206, 208, 225, 225, 229, 244, 248, 248, 250, 292, 292, 296, 297, 304, 309, 315, 315, 316, 321, 362, 362, 363, 376, 376, 376, 399, 399, 399, 416, 416, 416, 452, 452, 452], "frequencies_at_zone_boundary_cm-1": {"L": [-23, 22, 22, 36, 36, 48, 48, 62, 63, 63, 82, 83, 97, 111, 118, 118, 134, 143, 143, 146, 146, 161, 172, 175, 176, 176, 180, 181, 182, 192, 192, 195, 218, 235, 235, 240, 241, 242, 254, 255, 266, 268, 270, 291, 292, 298, 301, 315, 336, 351, 351, 353, 354, 370, 370, 387, 387, 390, 394, 399, 410, 410, 415, 460, 461, 472], "X": [7, 7, 38, 38, 38, 38, 47, 47, 68, 68, 81, 81, 114, 114, 133, 133, 136, 136, 147, 147, 148, 148, 157, 157, 165, 165, 170, 170, 199, 199, 217, 217, 230, 230, 232, 232, 243, 243, 244, 244, 263, 263, 274, 274, 293, 293, 322, 322, 341, 341, 348, 348, 363, 363, 377, 377, 392, 392, 392, 392, 404, 404, 445, 445, 468, 468]}, "dispersion_cm-1": {"(ζ, 0, 0)": {"ζ = 0": [-23, -23, -23, 0, 0, 0, 57, 57, 60, 60, 65, 73, 73, 88, 137, 137, 138, 138, 138, 139, 160, 160, 180, 180, 181, 181, 182, 188, 192, 200, 201, 206, 206, 208, 225, 225, 230, 244, 248, 248, 250, 292, 292, 296, 304, 309, 315, 315, 316, 321, 329, 362, 362, 363, 375, 375, 399, 399, 399, 409, 416, 416, 424, 452, 452, 452], "ζ = 1/2*": [-15, -15, 10, 25, 25, 54, 56, 56, 57, 64, 80, 80, 87, 109, 112, 112, 141, 146, 146, 149, 156, 158, 170, 170, 171, 176, 180, 182, 189, 189, 204, 216, 216, 229, 229, 231, 236, 239, 245, 245, 258, 282, 282, 290, 292, 303, 306, 324, 324, 333, 339, 366, 366, 369, 369, 374, 389, 394, 394, 406, 411, 411, 429, 452, 461, 461], "ζ = 1": [7, 7, 38, 38, 39, 39, 47, 47, 68, 68, 81, 81, 114, 114, 133, 133, 136, 136, 148, 148, 148, 148, 156, 156, 166, 166, 171, 171, 198, 198, 216, 216, 231, 231, 231, 231, 241, 241, 247, 247, 262, 262, 271, 271, 293, 293, 324, 324, 340, 340, 349, 349, 363, 363, 377, 377, 392, 392, 393, 393, 404, 404, 445, 445, 468, 468]}, "(ζ, ζ, 0)": {"ζ = 0": [-23, -23, -23, 0, 0, 0, 57, 57, 60, 60, 65, 73, 73, 88, 137, 137, 138, 138, 138, 139, 160, 160, 180, 180, 181, 181, 182, 188, 192, 200, 201, 206, 206, 208, 225, 226, 230, 244, 248, 248, 250, 292, 294, 296, 304, 309, 315, 315, 316, 321, 328, 362, 362, 363, 375, 376, 399, 399, 399, 408, 416, 416, 423, 452, 452, 452], "ζ = 1/2*": [-16, 2, 29, 29, 33, 44, 57, 59, 61, 62, 85, 92, 100, 106, 112, 113, 129, 143, 145, 153, 155, 160, 161, 169, 171, 177, 178, 180, 189, 193, 193, 214, 220, 224, 233, 237, 241, 243, 249, 254, 256, 269, 282, 290, 293, 294, 305, 325, 331, 333, 350, 362, 370, 371, 372, 374, 383, 385, 395, 401, 407, 410, 427, 459, 460, 469], "ζ = 1": [7, 7, 38, 38, 38, 38, 47, 47, 68, 68, 81, 81, 114, 114, 133, 133, 136, 136, 147, 147, 148, 148, 157, 157, 165, 165, 170, 170, 199, 199, 217, 217, 230, 230, 232, 232, 243, 243, 244, 244, 263, 263, 274, 274, 293, 293, 322, 322, 341, 341, 348, 348, 363, 363, 377, 377, 392, 392, 392, 392, 404, 404, 445, 445, 468, 468]}, "(ζ, ζ, ζ)": {"ζ = 0": [-23, -23, -23, 0, 0, 0, 57, 57, 60, 60, 65, 73, 73, 88, 137, 137, 138, 138, 138, 139, 160, 160, 180, 180, 180, 181, 182, 188, 192, 200, 201, 207, 207, 208, 225, 226, 229, 244, 248, 248, 250, 292, 295, 296, 304, 309, 315, 315, 316, 321, 328, 362, 362, 363, 375, 376, 399, 399, 399, 408, 416, 416, 423, 452, 452, 452], "ζ = 1/4*": [-23, -8, -8, 24, 24, 50, 55, 55, 62, 62, 76, 76, 78, 107, 118, 124, 124, 143, 143, 156, 156, 161, 173, 176, 176, 179, 185, 186, 189, 189, 189, 203, 223, 224, 226, 233, 235, 241, 248, 249, 257, 284, 287, 293, 299, 303, 304, 315, 329, 329, 336, 366, 366, 371, 371, 373, 391, 392, 399, 403, 413, 413, 419, 456, 457, 463], "ζ = 1/2": [-23, 22, 22, 36, 36, 48, 48, 62, 63, 63, 82, 83, 97, 111, 118, 118, 134, 143, 143, 146, 146, 161, 172, 175, 176, 176, 180, 181, 182, 192, 192, 195, 218, 235, 235, 240, 241, 242, 254, 255, 266, 268, 270, 291, 292, 298, 301, 315, 336, 351, 351, 353, 354, 370, 370, 387, 387, 390, 394, 399, 410, 410, 415, 460, 461, 472]}}, "density_of_states": {"bin_width_cm-1": 25, "percent_of_modes": [2, 5, 6, 4, 5, 6, 9, 7, 3, 10, 4, 6, 3, 5, 7, 7, 4, 1, 4], "percent_imaginary": 1.8}, "mean_frequency_cm-1": null, "zero_point_energy_meV_per_atom": null, "vibrational_entropy_J_per_K_mol_atoms": null, "isochoric_heat_capacity_J_per_K_mol_atoms": null}, "structure": {"origin_choice": 2, "cell": {"a": 10.731}, "sites": [["Hg", "16c", 0, 0, 0], ["Ni", "16d", 0.5, 0.5, 0.5], ["S", "8a", 0.125, 0.125, 0.125], ["F", "48f", 0.4309, 0.125, 0.125]], "relaxed_in": "r²SCAN+U (U = 2.4 eV on Ni)", "starting_structure": "a calculated one from the Materials Project"}, "ground_state": {"method": "r²SCAN+U", "program": "our DFT code", "energy_above_hull_meV_per_atom": 0, "magnetic_order": "antiferromagnetic"}, "notes_on_the_results": {"notes": ["There are imaginary modes at 2 of the 4 wavevectors that were calculated. The lowest calculated mode is 23i cm⁻¹ at Γ. It has 100% of its kinetic energy on Hg. Hg moves furthest. So the crystal would probably distort at 0 K, unless zero-point motion prevents it. Heat can make such a structure stable, which harmonic phonons can't show.", "The optical frequencies at Γ are without the shift of the longitudinal modes, which takes none above the highest.", "The sums over the modes don't count as values, since they need every mode to be real. With every imaginary mode, which is 1.8% of all, taken as a real one of the same size, the sums over the zone give a mean frequency of 227 cm⁻¹, a zero-point energy of 42.2 meV per atom, and at 298 K an entropy of 30.5 and a heat capacity of 22.1 J/(K·mol of atoms).", "The forces are those of its calculated antiferromagnetic order at 0 K."]}, "run_times": {"this_property": ["Our DFT code, r²SCAN+U single point (22 atoms, 4×4×4 k-mesh, spin-polarised): 56 s on 4 vCPUs (AMD EPYC).", "Our DFT code, r²SCAN+U single point, 49 runs (spin-polarised): from 29 s (22 atoms, 4×4×4 k-mesh) to 2.2 min (44 atoms, 32 k-points) on 16 vCPUs, summing to 52 min.", "Our DFT code, PBEsol+U single point (22 atoms, 3×3×3 k-mesh, spin-polarised): 13 s on 4 vCPUs (AMD EPYC).", "Our DFT code, PBEsol+U single point (22 atoms, 5×5×5 k-mesh, spin-polarised): 15 s on 16 vCPUs (AMD EPYC).", "Our DFT code, PBEsol+U relaxation (22 atoms, 3×3×3 k-mesh, spin-polarised, 6 steps): 12 s on 16 vCPUs (AMD EPYC).", "Our DFT code, PBEsol+U single point with band energies, 2 runs (22 atoms, 5×5×5 k-mesh, spin-polarised): 16 s (bands at 4 k-points) and 21 s (bands at 63 k-points) on 16 vCPUs (AMD EPYC).", "Our DFT code, PBEsol+U DFPT permittivity and Born charges with their ground state (22 atoms, 75 k-points, further k-points of its own for the field's response, spin-polarised): 2.3 min on 16 vCPUs (AMD EPYC).", "phonopy, phonon spectrum and thermal properties from given force constants (22 atoms): 17 s on 4 vCPUs (Intel Xeon).", "phonopy, phonon density of states from given force constants (22 atoms): 8 s on 4 vCPUs (Intel Xeon).", "phonopy, phonon dispersion from given force constants (22 atoms): 2 s on 4 vCPUs (Intel Xeon).", "Together these used 15 vCPU-hours."]}}